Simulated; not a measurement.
{"formula": "C14H16MnN2O6", "space_group": "P2_1/c", "property": "effective masses", "method": {"name": "r²SCAN+rVV10 without spin–orbit coupling or phonons, as the bare bands' conductivity masses, averaged over each edge's carriers at 300 K", "program": "The DFT code and BoltzTraP2 26.3.1"}, "notes": ["The layers lie in the bc plane.", "A carrier's mass is the harmonic mean over directions.", "The distance to the next band is the least at one k-point, among the states within 0.1 eV of the edge.", "A density-of-states mass is that of one band with both spins which would hold as many carriers.", "The moments are held in their order, which a real crystal may have lost at 300 K. Another order, even of nearly the same energy, can halve or double a heavy mass.", "Values are capped at 50 mₑ. A heavier mass is only rough, and the interpolation's noise can make it far too light.", "The remaining notes are on the crystal's structure and ground state.", "Without a U, the gap in r²SCAN+rVV10 of a compound with moments on an open d shell can be several times too narrow.", "r²SCAN+rVV10 can choose the wrong magnetic order, or give one to a crystal that really has none."], "caution": "Some of these results are doubtful; see the notes after them.", "values": {"electron_mass_mₑ": 4.2, "electron_masses_by_direction_mₑ": {"along b": 3.5, "at 10° from a": 3.8, "at 10° from the normal to the ab plane": 6.3}, "electron_mass_within_layers_mₑ": 4.3, "electron_density_of_states_mass_mₑ": 2.7, "effective_density_of_conduction_states_at_300_K_per_cm3": 1.1e+20, "conduction_bottom_at": "Γ", "distance_to_the_next_conduction_band_of_its_spin_eV": 0.0, "distance_to_the_conduction_bottom_of_the_other_spin_eV": 0.04, "hole_mass_mₑ": 35, "hole_masses_by_direction_mₑ": {"along b": 15, "at 21° from [10−1]": "over 50", "along [101]": "over 50"}, "hole_mass_within_layers_mₑ": 26, "hole_density_of_states_mass_mₑ": 12, "effective_density_of_valence_states_at_300_K_per_cm3": 1.1e+21, "valence_top_at": "Γ", "distance_to_the_next_valence_band_of_its_spin_eV": 0.0, "distance_to_the_valence_top_of_the_other_spin_eV": 2.04}, "structure": {"cell": {"a": 9.916, "b": 10.128, "c": 6.993, "beta": 103.08}, "sites": [["N", "4e", 0.1586, 0.1596, 0.0854], ["H", "4e", 0.0162, 0.2038, 0.6355], ["H", "4e", 0.1754, 0.7252, 0.6237], ["H", "4e", 0.1856, 0.6246, 0.8], ["H", "4e", 0.3149, 0.0363, 0.0483], ["H", "4e", 0.4047, 0.0485, 0.5691], ["H", "4e", 0.412, 0.6663, 0.3187], ["H", "4e", 0.4181, 0.7046, 0.9881], ["H", "4e", 0.4731, 0.6357, 0.5717], ["Mn", "2a", 0, 0, 0], ["C", "4e", 0.1197, 0.217, 0.6124], ["C", "4e", 0.1566, 0.5278, 0.1362], ["C", "4e", 0.2055, 0.1091, 0.6076], ["C", "4e", 0.2879, 0.1389, 0.0646], ["C", "4e", 0.3373, 0.1319, 0.5767], ["C", "4e", 0.3831, 0.2395, 0.0616], ["C", "4e", 0.4728, 0.7079, 0.4556], ["O", "4e", 0.0671, 0.5433, 0.2359], ["O", "4e", 0.1629, 0.6313, 0.6565], ["O", "4e", 0.2101, 0.6209, 0.0581]], "relaxed_in": "r²SCAN+rVV10", "starting_structure": "a measured one from the Crystallography Open Database"}, "ground_state": {"method": "r²SCAN+rVV10", "program": "dft", "energy_above_hull_meV_per_atom": 142, "magnetic_order": "ferromagnetic", "kind_of_order_is_decided_in_this_method": false}, "notes_on_the_results": {"notes": ["Holes, whose edge lies at Γ: 15.4 mₑ along b, 77 at 21° from [10−1] and 150 along [101], with a harmonic mean of 35.5. Within the layers the mass runs from 15.4 mₑ along b to 85 along c, with a harmonic mean of 26.0, or 23.5 with the heavier counted as 50. Their density-of-states mass, that of one band with both spins which would hold as many carriers as all their valleys do, is 12.3 mₑ. At the edge's own wavevector, the next band of its spin lies 0.05 eV lower. Among the states within 0.1 eV of the edge, that vertical distance falls to zero. The other spin's edge lies about 2.04 eV lower.", "The gap of these bands, 1.65 eV, is well under HSE06's, 3.29, so their edges may be other states than the real ones, or have other shapes.", "The remaining notes are on the crystal's structure and ground state.", "Its volume ends 5% smaller than in the measured structure from which it began. The calculation leaves out thermal and zero-point expansion.", "The magnetic order is undecided, since the lowest states are too close to rank with confidence."], "on_the_method": {"known_error": "We have no test on magnets or on bands as narrow as its electrons' and holes', whose masses depend strongly on the functional, and whose real carriers often hop as small polarons."}}, "run_times": {"this_property": ["r²SCAN+rVV10 single point with band energies, 6 runs (78 atoms, 60 k-points, spin-polarised): from 31 s (bands at 1 k-point) to 3.7 min (bands at 320 k-points) on 16 vCPUs (AMD EPYC), summing to 12 min.", "BoltzTraP2, band interpolation and Boltzmann transport (78 atoms, 12 bands, 358 irreducible k-points): 5 s on 4 vCPUs (AMD EPYC).", "Together these used 3.3 vCPU-hours."]}}